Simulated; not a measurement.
{"formula": "ZrSnS2", "space_group": "R-3m", "property": "band gap", "method": {"name": "HSE06, without phonons or spin–orbit coupling, but for the values that name the coupling", "program": "dft", "known_error": "In our tests HSE06 closed several narrow gaps, of up to 0.3 eV, and an optical one of 0.75 eV. A zero can also be false where the real crystal has a lower symmetry."}, "notes": ["The calculation keeps the crystal's symmetry, so it could miss a gap that needs orbitals or charges to order, or atoms to pair."], "values": {"band_gap_eV": 0.0, "band_gap_with_spin_orbit_eV": 0.0}, "structure": {"cell": {"a": 3.565, "c": 26.252}, "sites": [["Zr", "3a", 0, 0, 0], ["Sn", "3b", 0, 0, 0.5], ["S", "6c", 0, 0, 0.3919]], "relaxed_in": "r²SCAN", "starting_structure": "a calculated one from the Alexandria database"}, "ground_state": {"method": "r²SCAN", "program": "dft", "energy_above_hull_meV_per_atom": 114, "band_gap_eV": 0.0, "band_gap_with_spin_orbit_eV": 0.0, "magnetic_order": "none"}, "notes_on_the_results": {"notes": ["When HSE06 is made self-consistent with spin–orbit coupling, there is still no gap."]}, "run_times": {"this_property": ["HSE06 single point with band energies (4 atoms, 169 k-points, bands at 6 k-points): 19 s on 16 vCPUs (AMD EPYC).", "r²SCAN+SOC single point with band energies (4 atoms, 432 k-points, with a search for the band edges over many further k-points): 9 s on 16 vCPUs (AMD EPYC).", "HSE06+SOC single point with band energies (4 atoms, 169 k-points, bands at 2 k-points): 88 s on 16 vCPUs (AMD EPYC).", "Together these used 31 vCPU-minutes."]}}